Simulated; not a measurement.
{"formula": "Ba3(PO4)2", "space_group": "R-3m", "property": "point defect", "of": {"defect": "S on O's site", "site": ["O", "6c", 0, 0, 0.3345]}, "method": {"name": "HSE06 supercell at one k-point, with the atoms held where r²SCAN left them after a search in PBEsol, and corrected for its size", "program": "VASP 6.6.1, with our DFT code for the band gap and the permittivities, and pydefect 0.10.1 for the correction", "known_error": "This sort of defect wasn't checked systematically, but donors' levels deeper than 0.1 eV were 0.3 eV from measured ones on average, and anion vacancies' 0.5 eV."}, "notes": ["An electron that might trap itself beside it wasn't sought. Only the nearest neighbours are listed, so longer bonds may be left out.", "The remaining notes are on the crystal's structure and ground state.", "The gap in r²SCAN is typically 20 to 30% too narrow, by our tests."], "caution": "Some of these results are doubtful; see the notes after them.", "structure": {"cell": {"a": 5.613, "c": 21.063}, "sites": [["Ba", "3a", 0, 0, 0], ["Ba", "6c", 0, 0, 0.2088], ["P", "6c", 0, 0, 0.4075], ["O", "6c", 0, 0, 0.3345], ["O", "18h", 0.1501, 0.8499, 0.5674]], "relaxed_in": "r²SCAN", "starting_structure": "a measured one from the Crystallography Open Database"}, "values": {"host_band_gap_eV": 7.0, "stable_charges": [2, 0, -2], "transition_levels": [{"charges": "+2/0", "above_valence_band_eV": 1.49, "below_conduction_band_eV": 5.51}, {"charges": "0/-2", "above_valence_band_eV": 6.12, "below_conduction_band_eV": 0.88}]}, "ground_state": {"method": "r²SCAN", "program": "our DFT code", "energy_above_hull_meV_per_atom": 0, "magnetic_order": "none"}, "notes_on_the_results": {"notes": ["Charges from +2 to −2 were calculated, in a supercell of 52 atoms whose images lie 9.6 Å apart. There, at one mean-value k-point, away from Γ, VASP relaxed 18 defect structures with PBEsol, and then, with r²SCAN, the best at each charge that the defect held. A relaxation stops, often at its first step in the second functional, once it is predicted to gain under 4 meV more in the first or 8 meV in the second, and that gain is counted. One that runs out of steps may have up to 50 meV left. The size correction (after Kumagai and Oba) uses a static permittivity of 9.8 to 15.7 by axis. Of two sites it is on the one that is lowest at a charge of 0, by 0.49 eV in PBEsol. Its other charges were started only there, and on another site its levels may differ.", "VASP then ran HSE06 on five of the defect's structures and on the perfect cell, with the atoms held. Those are the states that were stable in r²SCAN or might become so, and the hybrid hasn't tested any other charge. The valence-band top is the perfect cell's highest level, moved by r²SCAN's step from its k-point to the true top, and the gap of 7.0 eV is HSE06's by our DFT code.", "As the Fermi level rises through the gap, the defect's charge goes from +2 to 0, then −2. (+2/0) lies 1.49 eV above the valence-band top and 5.51 eV below the conduction-band bottom. It takes more than one electron at once (negative U), and there the charge +1 lies 0.35 eV higher. (0/−2) lies 6.12 eV above the valence-band top and 0.88 eV below the conduction-band bottom. It takes more than one electron at once (negative U), and there the charge −1 lies 0.68 eV higher.", "Counting from the valence-band top, the study from r²SCAN's energies, in the same gap, has (+2/0) at 1.40 eV; (0/−2) at 6.13 eV.", "At a charge of 0, it has 1 P at 1.99 Å and 1 Ba at 2.83 Å, where O had 1 P at 1.54 Å and 1 Ba at 2.65 Å. At a charge of −2, it has 4 Ba at 2.75 to 3.07 Å, 3 O at 3.00 Å and 1 P at 3.14 Å, where O had 1 P at 1.54 Å, 3 O at 2.53 Å and 4 Ba at 2.65 to 3.24 Å, and one P atom has moved 1.5 Å away from the defect's site. At a charge of +2, it has 1 O at 1.72 Å, where O had 1 P at 1.54 Å (of which 1 P is now 2.10 Å away), and lies 0.7 Å off the site, and one O atom has moved 0.9 Å towards the defect's site.", "HSE06 often makes so wide a gap too narrow, by a few tenths of an eV or, in the widest, by over 2 eV, so levels may lie further from one edge or both than is given, and one just inside the true gap may be missed."]}, "run_times": {"this_property": ["Our DFT code, r²SCAN single point (13 atoms, 4×4×4 k-mesh): 9 s on 4 vCPUs (AMD EPYC).", "Our DFT code, HSE06 single point with band energies (13 atoms, 36 k-points, bands at 4 k-points): 43 s on 16 vCPUs (AMD EPYC).", "Our DFT code, r²SCAN single point with band energies (13 atoms, 108 k-points, bands at 4 k-points): 7 s on 4 vCPUs (AMD EPYC).", "Our DFT code, r²SCAN DFPT Γ-point phonons, permittivity and Born charges with their ground state (13 atoms, 4×4×4 k-mesh, further k-points of its own for the field's response): 19 s on 16 vCPUs (AMD EPYC).", "pydefect, finite-size charge corrections, 21 runs: 2 to 3 s each on 4 vCPUs (AMD EPYC), summing to 51 s.", "Its runs, timed or not, include those on the perfect crystal, and the semilocal search for the defect's structures."]}}